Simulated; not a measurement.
{"material": "amorphous Sr₀.₈Al₀.₂O₀.₈N₀.₂ on 4H-SiC", "family": "amorphous insulators on GaN and silicon carbide", "design": {"channel": "4H-SiC", "host": "Sr", "guest": "Al", "share": 0.2, "nitrogen": 0.2}, "what": "one periodic stack of amorphous Sr₀.₈Al₀.₂O₀.₈N₀.₂ and 4H-SiC(0001), with two interfaces", "formula": "Al10Sr40C120H24N12O49Si120", "method": "Quenched from the melt with the learned potential PET-MAD, and partly relaxed in r²SCAN with the channel's inner planes held. The barriers use this stack's line-up, HSE06 edges for the channel, and dielectric-dependent PBE0 edges for the vibrating glass. The channel is two mirrored halves, whose backs are capped with hydrogen and face each other across a gap.", "check_against_measurements": {"summary": "Barriers for holes were compared with 18 photoemission values from three groups, mostly of simple oxides on GaN. A change of insulator within one group's values was 0.63 eV off, against 1.03 eV for predicting no change, but among the metal oxides alone it was hardly better than predicting no change. Barriers for electrons failed the same check (1.6 eV off, no better than no change), and oxynitrides, the interface's own dipole and the other properties are unchecked.", "properties": {"barrier for holes": {"bar": "missed, with an error in a change of 0.63 eV, where 0.5 was allowed and predicting no change gives 1.03", "least_change_taken_as_resolved": "0.65 eV"}}, "failed": {"barrier for electrons": "an error in a change of 1.63 eV, against a bar of 0.50 and 1.60 for predicting no change"}}, "known_limit": "Against 12 measured cases on GaN and SiC, ten of this method's conduction edges were within about 0.8 eV, as often high as low. MgO's was about 3 eV too low, and that of an oxide of Al and Ti 1.5 eV too high. So a change in the barrier for electrons between insulators was no better than predicting none.", "caveats": ["By our own rule, a cell is partly crystallised if its cations' strongest Bragg peak is over half a perfect crystal's. Glassy ones have 0.15 to 0.4 of it, and some lie between.", "The hybrid's gaps of these glasses can miss those of real films by about 2 eV either way. Silica's is 9.9 eV against a measured 8.9 (Afanas'ev and Stesmans, 2000), and MgO's barriers on GaN are 2.3 eV for holes and 0.1 for electrons, against a measured 1.2 and 2.8 (Supardan and colleagues, 2019)."], "quench_ps": 13.8, "partly_crystallised": false, "strongest_bragg_peak_of_the_cations": 0.185, "barriers_ev": {"electrons": -0.492, "holes": -0.026}, "r2scan_gap_at_one_k_point_ev": 0.988, "largest_force_left_ev_angstrom": 0.82, "structure_from_learned_potential": {"lattice_angstrom": [[9.228, 5.328, 0.0], [-9.228, 5.328, 0.0], [0.0, 0.0, 50.827]], "sites_fractional": [["Si", 0.996, 0.4982, 0.5419], ["Si", 0.1666, 0.835, 0.5386], ["Si", 0.0006, 0.0019, 0.5401], ["Si", 0.1686, 0.3421, 0.5439], ["Si", 0.332, 0.6657, 0.532], ["Si", 0.3312, 0.1632, 0.5402], ["Si", 0.507, 0.5004, 0.5398], ["Si", 0.6613, 0.8312, 0.54], ["Si", 0.4978, 0.002, 0.5366], ["Si", 0.6673, 0.3331, 0.5315], ["Si", 0.8332, 0.6704, 0.5415], ["Si", 0.8353, 0.1685, 0.5409], ["C", 0.1631, 0.6645, 0.5272], ["C", 0.3311, 0.0006, 0.5255], ["C", 0.1689, 0.1719, 0.5284], ["C", 0.3383, 0.501, 0.5272], ["C", 0.4983, 0.8349, 0.5257], ["C", 0.4978, 0.33, 0.5267], ["C", 0.668, 0.6683, 0.527], ["C", 0.8307, 0.9993, 0.5277], ["C", 0.6682, 0.1665, 0.5259], ["C", 0.833, 0.5026, 0.5273], ["C", 0.9996, 0.833, 0.5271], ["C", 0.0004, 0.3356, 0.5281], ["Si", 0.1651, 0.6657, 0.4892], ["Si", 0.3319, 0.0003, 0.4891], ["Si", 0.1664, 0.1677, 0.4908], ["Si", 0.3339, 0.4992, 0.4895], ["Si", 0.5003, 0.8335, 0.4885], ["Si", 0.4986, 0.3325, 0.489], ["Si", 0.6677, 0.6677, 0.4901], ["Si", 0.8336, 0.0, 0.4904], ["Si", 0.6677, 0.1665, 0.4886], ["Si", 0.834, 0.5012, 0.4894], ["Si", 0.9994, 0.8337, 0.4901], ["Si", 0.0004, 0.3332, 0.4908], ["C", 0.1667, 0.5, 0.4774], ["C", 0.3333, 0.8333, 0.4774], ["C", 0.1667, 1.0, 0.4774], ["C", 0.3333, 0.3333, 0.4774], ["C", 0.5, 0.6667, 0.4774], ["C", 0.5, 0.1667, 0.4774], ["C", 0.6667, 0.5, 0.4774], ["C", 0.8333, 0.8333, 0.4774], ["C", 0.6667, 1.0, 0.4774], ["C", 0.8333, 0.3333, 0.4774], ["C", 0.0, 0.6667, 0.4774], ["C", 0.0, 0.1667, 0.4774], ["Si", 0.1667, 0.5, 0.4401], ["Si", 0.3333, 0.8333, 0.4401], ["Si", 0.1667, 1.0, 0.4401], ["Si", 0.3333, 0.3333, 0.4401], ["Si", 0.5, 0.6667, 0.4401], ["Si", 0.5, 0.1667, 0.4401], ["Si", 0.6667, 0.5, 0.4401], ["Si", 0.8333, 0.8333, 0.4401], ["Si", 0.6667, 1.0, 0.4401], ["Si", 0.8333, 0.3333, 0.4401], ["Si", 0.0, 0.6667, 0.4401], ["Si", 0.0, 0.1667, 0.4401], ["C", 0.1667, 0.6667, 0.4277], ["C", 0.3333, 0.0, 0.4277], ["C", 0.1667, 0.1667, 0.4277], ["C", 0.3333, 0.5, 0.4277], ["C", 0.5, 0.8333, 0.4277], ["C", 0.5, 0.3333, 0.4277], ["C", 0.6667, 0.6667, 0.4277], ["C", 0.8333, 0.0, 0.4277], ["C", 0.6667, 0.1667, 0.4277], ["C", 0.8333, 0.5, 0.4277], ["C", 0.0, 0.8333, 0.4277], ["C", 0.0, 0.3333, 0.4277], ["Si", 0.1667, 0.6667, 0.3905], ["Si", 0.3333, 0.0, 0.3905], ["Si", 0.1667, 0.1667, 0.3905], ["Si", 0.3333, 0.5, 0.3905], ["Si", 0.5, 0.8333, 0.3905], ["Si", 0.5, 0.3333, 0.3905], ["Si", 0.6667, 0.6667, 0.3905], ["Si", 0.8333, 0.0, 0.3905], ["Si", 0.6667, 0.1667, 0.3905], ["Si", 0.8333, 0.5, 0.3905], ["Si", 0.0, 0.8333, 0.3905], ["Si", 0.0, 0.3333, 0.3905], ["C", 1.0, 0.5, 0.3783], ["C", 0.1667, 0.8333, 0.3783], ["C", 0.0, 0.0, 0.3783], ["C", 0.1667, 0.3333, 0.3783], ["C", 0.3333, 0.6667, 0.3783], ["C", 0.3333, 0.1667, 0.3783], ["C", 0.5, 0.5, 0.3783], ["C", 0.6667, 0.8333, 0.3783], ["C", 0.5, 1.0, 0.3783], ["C", 0.6667, 0.3333, 0.3783], ["C", 0.8333, 0.6667, 0.3783], ["C", 0.8333, 0.1667, 0.3783], ["Si", 1.0, 0.5, 0.341], ["Si", 0.1667, 0.8333, 0.341], ["Si", 0.0, 0.0, 0.341], ["Si", 0.1667, 0.3333, 0.341], ["Si", 0.3333, 0.6667, 0.341], ["Si", 0.3333, 0.1667, 0.341], ["Si", 0.5, 0.5, 0.341], ["Si", 0.6667, 0.8333, 0.341], ["Si", 0.5, 1.0, 0.341], ["Si", 0.6667, 0.3333, 0.341], ["Si", 0.8333, 0.6667, 0.341], ["Si", 0.8333, 0.1667, 0.341], ["C", 0.1667, 0.6667, 0.3286], ["C", 0.3333, 0.0, 0.3286], ["C", 0.1667, 0.1667, 0.3286], ["C", 0.3333, 0.5, 0.3286], ["C", 0.5, 0.8333, 0.3286], ["C", 0.5, 0.3333, 0.3286], ["C", 0.6667, 0.6667, 0.3286], ["C", 0.8333, 0.0, 0.3286], ["C", 0.6667, 0.1667, 0.3286], ["C", 0.8333, 0.5, 0.3286], ["C", 0.0, 0.8333, 0.3286], ["C", 0.0, 0.3333, 0.3286], ["H", 0.1667, 0.6667, 0.3076], ["H", 0.3333, 0.0, 0.3076], ["H", 0.1667, 0.1667, 0.3076], ["H", 0.3333, 0.5, 0.3076], ["H", 0.5, 0.8333, 0.3076], ["H", 0.5, 0.3333, 0.3076], ["H", 0.6667, 0.6667, 0.3076], ["H", 0.8333, 0.0, 0.3076], ["H", 0.6667, 0.1667, 0.3076], ["H", 0.8333, 0.5, 0.3076], ["H", 0.0, 0.8333, 0.3076], ["H", 0.0, 0.3333, 0.3076], ["Si", 0.9951, 0.498, 0.9969], ["Si", 0.1739, 0.8393, 0.9982], ["Si", 0.0, 0.0024, 0.0106], ["Si", 0.1657, 0.339, 0.9986], ["Si", 0.3365, 0.6728, 0.9966], ["Si", 0.3249, 0.1682, 0.9981], ["Si", 0.503, 0.5028, 0.9996], ["Si", 0.6668, 0.8355, 0.0002], ["Si", 0.5111, 0.0314, 0.9992], ["Si", 0.6446, 0.3021, 0.0003], ["Si", 0.8263, 0.6637, 0.9956], ["Si", 0.8361, 0.1686, 0.0003], ["C", 0.1647, 0.6674, 0.0103], ["C", 0.333, 0.0059, 0.0119], ["C", 0.165, 0.1722, 0.0134], ["C", 0.3354, 0.5046, 0.0111], ["C", 0.5013, 0.844, 0.0099], ["C", 0.4935, 0.3312, 0.0118], ["C", 0.6675, 0.669, 0.0123], ["C", 0.8319, 0.0003, 0.0135], ["C", 0.6759, 0.1665, 0.0161], ["C", 0.8235, 0.493, 0.009], ["C", 1.0, 0.8322, 0.0108], ["C", 0.0007, 0.3372, 0.0119], ["Si", 0.1667, 0.6664, 0.0482], ["Si", 0.3339, 0.0008, 0.049], ["Si", 0.1681, 0.1693, 0.0505], ["Si", 0.3337, 0.5015, 0.0486], ["Si", 0.4995, 0.8355, 0.0483], ["Si", 0.4991, 0.333, 0.0491], ["Si", 0.6665, 0.6663, 0.0492], ["Si", 0.8316, 0.0002, 0.0508], ["Si", 0.6683, 0.1669, 0.0512], ["Si", 0.8306, 0.4978, 0.0479], ["Si", 0.9998, 0.8311, 0.0497], ["Si", 0.0001, 0.3352, 0.049], ["C", 0.1667, 0.5, 0.0618], ["C", 0.3333, 0.8333, 0.0618], ["C", 0.1667, 1.0, 0.0618], ["C", 0.3333, 0.3333, 0.0618], ["C", 0.5, 0.6667, 0.0618], ["C", 0.5, 0.1667, 0.0618], ["C", 0.6667, 0.5, 0.0618], ["C", 0.8333, 0.8333, 0.0618], ["C", 0.6667, 1.0, 0.0618], ["C", 0.8333, 0.3333, 0.0618], ["C", 0.0, 0.6667, 0.0618], ["C", 0.0, 0.1667, 0.0618], ["Si", 0.1667, 0.5, 0.0991], ["Si", 0.3333, 0.8333, 0.0991], ["Si", 0.1667, 1.0, 0.0991], ["Si", 0.3333, 0.3333, 0.0991], ["Si", 0.5, 0.6667, 0.0991], ["Si", 0.5, 0.1667, 0.0991], ["Si", 0.6667, 0.5, 0.0991], ["Si", 0.8333, 0.8333, 0.0991], ["Si", 0.6667, 1.0, 0.0991], ["Si", 0.8333, 0.3333, 0.0991], ["Si", 0.0, 0.6667, 0.0991], ["Si", 0.0, 0.1667, 0.0991], ["C", 0.1667, 0.6667, 0.1115], ["C", 0.3333, 0.0, 0.1115], ["C", 0.1667, 0.1667, 0.1115], ["C", 0.3333, 0.5, 0.1115], ["C", 0.5, 0.8333, 0.1115], ["C", 0.5, 0.3333, 0.1115], ["C", 0.6667, 0.6667, 0.1115], ["C", 0.8333, 0.0, 0.1115], ["C", 0.6667, 0.1667, 0.1115], ["C", 0.8333, 0.5, 0.1115], ["C", 0.0, 0.8333, 0.1115], ["C", 0.0, 0.3333, 0.1115], ["Si", 0.1667, 0.6667, 0.1486], ["Si", 0.3333, 0.0, 0.1486], ["Si", 0.1667, 0.1667, 0.1486], ["Si", 0.3333, 0.5, 0.1486], ["Si", 0.5, 0.8333, 0.1486], ["Si", 0.5, 0.3333, 0.1486], ["Si", 0.6667, 0.6667, 0.1486], ["Si", 0.8333, 0.0, 0.1486], ["Si", 0.6667, 0.1667, 0.1486], ["Si", 0.8333, 0.5, 0.1486], ["Si", 0.0, 0.8333, 0.1486], ["Si", 0.0, 0.3333, 0.1486], ["C", 1.0, 0.5, 0.1609], ["C", 0.1667, 0.8333, 0.1609], ["C", 0.0, 0.0, 0.1609], ["C", 0.1667, 0.3333, 0.1609], ["C", 0.3333, 0.6667, 0.1609], ["C", 0.3333, 0.1667, 0.1609], ["C", 0.5, 0.5, 0.1609], ["C", 0.6667, 0.8333, 0.1609], ["C", 0.5, 1.0, 0.1609], ["C", 0.6667, 0.3333, 0.1609], ["C", 0.8333, 0.6667, 0.1609], ["C", 0.8333, 0.1667, 0.1609], ["Si", 1.0, 0.5, 0.1982], ["Si", 0.1667, 0.8333, 0.1982], ["Si", 0.0, 0.0, 0.1982], ["Si", 0.1667, 0.3333, 0.1982], ["Si", 0.3333, 0.6667, 0.1982], ["Si", 0.3333, 0.1667, 0.1982], ["Si", 0.5, 0.5, 0.1982], ["Si", 0.6667, 0.8333, 0.1982], ["Si", 0.5, 1.0, 0.1982], ["Si", 0.6667, 0.3333, 0.1982], ["Si", 0.8333, 0.6667, 0.1982], ["Si", 0.8333, 0.1667, 0.1982], ["C", 0.1667, 0.6667, 0.2106], ["C", 0.3333, 0.0, 0.2106], ["C", 0.1667, 0.1667, 0.2106], ["C", 0.3333, 0.5, 0.2106], ["C", 0.5, 0.8333, 0.2106], ["C", 0.5, 0.3333, 0.2106], ["C", 0.6667, 0.6667, 0.2106], ["C", 0.8333, 0.0, 0.2106], ["C", 0.6667, 0.1667, 0.2106], ["C", 0.8333, 0.5, 0.2106], ["C", 0.0, 0.8333, 0.2106], ["C", 0.0, 0.3333, 0.2106], ["H", 0.1667, 0.6667, 0.2316], ["H", 0.3333, 0.0, 0.2316], ["H", 0.1667, 0.1667, 0.2316], ["H", 0.3333, 0.5, 0.2316], ["H", 0.5, 0.8333, 0.2316], ["H", 0.5, 0.3333, 0.2316], ["H", 0.6667, 0.6667, 0.2316], ["H", 0.8333, 0.0, 0.2316], ["H", 0.6667, 0.1667, 0.2316], ["H", 0.8333, 0.5, 0.2316], ["H", 0.0, 0.8333, 0.2316], ["H", 0.0, 0.3333, 0.2316], ["O", 0.6282, 0.8182, 0.5712], ["Sr", 0.555, 0.1479, 0.7172], ["O", 0.4938, 0.0066, 0.5681], ["Sr", 0.011, 0.5145, 0.6792], ["O", 0.921, 0.6458, 0.7052], ["Sr", 0.5023, 0.7982, 0.7051], ["O", 0.5658, 0.2997, 0.7525], ["Sr", 0.7383, 0.1264, 0.6633], ["N", 0.5612, 0.1692, 0.9726], ["O", 0.9593, 0.0738, 0.9146], ["O", 0.7859, 0.3033, 0.6972], ["O", 0.9157, 0.1072, 0.6329], ["Sr", 0.8282, 0.4853, 0.7436], ["O", 0.6029, 0.0123, 0.7961], ["O", 0.3402, 0.1453, 0.5726], ["N", 0.3381, 0.6736, 0.7454], ["Sr", 0.1198, 0.3622, 0.8689], ["Sr", 0.6059, 0.8278, 0.7682], ["O", 0.7321, 0.4559, 0.8116], ["O", 0.4841, 0.488, 0.6323], ["O", 0.1092, 0.5721, 0.6345], ["Sr", 0.4357, 0.7182, 0.8869], ["N", 0.8235, 0.6755, 0.9623], ["O", 0.6676, 0.2533, 0.6322], ["O", 0.2547, 0.5913, 0.6899], ["Sr", 0.3773, 0.8247, 0.8172], ["O", 0.0726, 0.0446, 0.8647], ["O", 0.4796, 0.1572, 0.8425], ["Al", 0.1075, 0.0783, 0.8989], ["O", 0.1564, 0.988, 0.6304], ["O", 0.7884, 0.9055, 0.8101], ["N", 0.0807, 0.0136, 0.7115], ["O", 0.5173, 0.4869, 0.5708], ["Sr", 0.1354, 0.8115, 0.7302], ["Al", 0.2433, 0.1875, 0.7106], ["Sr", 0.663, 0.4546, 0.6048], ["N", 0.6119, 0.6965, 0.9165], ["O", 0.9847, 0.49, 0.9646], ["Sr", 0.0389, 0.7208, 0.6094], ["N", 0.0519, 0.6654, 0.775], ["Al", 0.7308, 0.0353, 0.8208], ["Sr", 0.6407, 0.0228, 0.6041], ["O", 0.5798, 0.7894, 0.6292], ["Sr", 0.9803, 0.9395, 0.6605], ["O", 0.3799, 0.9359, 0.615], ["Sr", 0.7409, 0.4095, 0.945], ["Sr", 0.0059, 0.9388, 0.9524], ["O", 0.4432, 0.9417, 0.9011], ["Sr", 0.3497, 0.761, 0.6482], ["Sr", 0.294, 0.0145, 0.8719], ["Sr", 0.1704, 0.6778, 0.9365], ["Sr", 0.3562, 0.4407, 0.6741], ["O", 0.3421, 0.6775, 0.9649], ["Sr", 0.5348, 0.4246, 0.8425], ["Sr", 0.9857, 0.2972, 0.9346], ["O", 0.1863, 0.8438, 0.5704], ["O", 0.7019, 0.6811, 0.8499], ["Al", 0.626, 0.6686, 0.6463], ["O", 0.17, 0.4667, 0.7902], ["N", 0.2473, 0.3519, 0.7208], ["N", 0.5994, 0.6552, 0.6824], ["O", 0.2861, 0.166, 0.9675], ["Al", 0.1624, 0.5823, 0.7653], ["O", 0.8293, 0.1503, 0.9689], ["O", 0.8195, 0.1707, 0.5722], ["O", 0.4793, 0.9741, 0.678], ["O", 0.6031, 0.9002, 0.8458], ["O", 0.7131, 0.6633, 0.7557], ["Sr", 0.576, 0.2197, 0.797], ["O", 0.76, 0.2554, 0.9133], ["Sr", 0.9598, 0.1938, 0.7293], ["Sr", 0.8109, 0.7974, 0.7167], ["O", 0.8332, 0.6708, 0.5731], ["Sr", 0.8422, 0.6956, 0.7963], ["Al", 0.6352, 0.7644, 0.8298], ["O", 0.5248, 0.5142, 0.9673], ["Sr", 0.4659, 0.4635, 0.7568], ["N", 0.1837, 0.3737, 0.576], ["Al", 0.2329, 0.5168, 0.7226], ["Sr", 0.8315, 0.8096, 0.8881], ["Sr", 0.8166, 0.8552, 0.6012], ["Al", 0.2951, 0.5126, 0.8169], ["O", 0.106, 0.9174, 0.9107], ["N", 0.4823, 0.6488, 0.8087], ["O", 0.721, 0.9779, 0.7275], ["Sr", 0.9681, 0.4656, 0.8166], ["O", 0.6827, 0.8387, 0.9682], ["Sr", 0.3622, 0.0654, 0.9359], ["N", 0.801, 0.678, 0.6365], ["Sr", 0.0506, 0.1229, 0.823], ["Sr", 0.7027, 0.4845, 0.6761], ["Sr", 0.402, 0.1087, 0.6496], ["Al", 0.3407, 0.9861, 0.5853], ["Sr", 0.6648, 0.1426, 0.8721], ["O", 0.0548, 0.4614, 0.7361], ["O", 0.9844, 0.5146, 0.5728], ["Sr", 0.9817, 0.3531, 0.6054], ["O", 0.0026, 0.9997, 0.5715], ["N", 0.8721, 0.2057, 0.8341], ["Sr", 0.6543, 0.9959, 0.9367], ["O", 0.1815, 0.8577, 0.9663], ["O", 0.2734, 0.3542, 0.8323], ["O", 0.2908, 0.2139, 0.9028], ["O", 0.2062, 0.509, 0.9066], ["Al", 0.6599, 0.6816, 0.9503], ["Sr", 0.1598, 0.1676, 0.6021], ["Sr", 0.41, 0.5911, 0.5954], ["O", 0.1611, 0.3341, 0.9672], ["O", 0.3993, 0.2351, 0.6909], ["O", 0.2218, 0.5899, 0.8405], ["Sr", 0.3454, 0.4254, 0.9338]]}, "structure_after_r2scan": {"lattice_angstrom": [[9.228, 5.328, 0.0], [-9.228, 5.328, 0.0], [0.0, 0.0, 50.827]], "sites_fractional": [["Si", 0.9944, 0.4954, 0.542], ["Si", 0.1668, 0.8343, 0.539], ["Si", 0.0024, 0.003, 0.5402], ["Si", 0.1698, 0.3437, 0.5438], ["Si", 0.3311, 0.6651, 0.5322], ["Si", 0.3316, 0.161, 0.5407], ["Si", 0.5068, 0.4997, 0.5397], ["Si", 0.6618, 0.8304, 0.5401], ["Si", 0.4943, 0.0013, 0.538], ["Si", 0.6669, 0.332, 0.5316], ["Si", 0.8335, 0.6697, 0.541], ["Si", 0.8351, 0.1666, 0.5409], ["C", 0.1617, 0.6633, 0.5275], ["C", 0.3301, 0.999, 0.5257], ["C", 0.1701, 0.1722, 0.5286], ["C", 0.3384, 0.501, 0.5271], ["C", 0.498, 0.8353, 0.5264], ["C", 0.4975, 0.3289, 0.5269], ["C", 0.6679, 0.6677, 0.527], ["C", 0.8312, 0.9984, 0.5278], ["C", 0.6666, 0.1645, 0.5266], ["C", 0.833, 0.5015, 0.5272], ["C", 0.0004, 0.8334, 0.5273], ["C", 0.9999, 0.3343, 0.5282], ["Si", 0.165, 0.6654, 0.4894], ["Si", 0.3317, 1.0, 0.4894], ["Si", 0.1669, 0.1676, 0.491], ["Si", 0.3342, 0.4996, 0.4894], ["Si", 0.5, 0.8337, 0.4889], ["Si", 0.4986, 0.3323, 0.4891], ["Si", 0.6677, 0.6677, 0.4901], ["Si", 0.8338, 0.9998, 0.4905], ["Si", 0.6671, 0.1661, 0.489], ["Si", 0.8338, 0.5006, 0.4894], ["Si", 0.9998, 0.834, 0.4903], ["Si", 0.0003, 0.3329, 0.4909], ["C", 0.1667, 0.5, 0.4774], ["C", 0.3333, 0.8333, 0.4774], ["C", 0.1667, 1.0, 0.4774], ["C", 0.3333, 0.3333, 0.4774], ["C", 0.5, 0.6667, 0.4774], ["C", 0.5, 0.1667, 0.4774], ["C", 0.6667, 0.5, 0.4774], ["C", 0.8333, 0.8333, 0.4774], ["C", 0.6667, 1.0, 0.4774], ["C", 0.8333, 0.3333, 0.4774], ["C", 0.0, 0.6667, 0.4774], ["C", 0.0, 0.1667, 0.4774], ["Si", 0.1667, 0.5, 0.4401], ["Si", 0.3333, 0.8333, 0.4401], ["Si", 0.1667, 1.0, 0.4401], ["Si", 0.3333, 0.3333, 0.4401], ["Si", 0.5, 0.6667, 0.4401], ["Si", 0.5, 0.1667, 0.4401], ["Si", 0.6667, 0.5, 0.4401], ["Si", 0.8333, 0.8333, 0.4401], ["Si", 0.6667, 1.0, 0.4401], ["Si", 0.8333, 0.3333, 0.4401], ["Si", 0.0, 0.6667, 0.4401], ["Si", 0.0, 0.1667, 0.4401], ["C", 0.1667, 0.6667, 0.4277], ["C", 0.3333, 0.0, 0.4277], ["C", 0.1667, 0.1667, 0.4277], ["C", 0.3333, 0.5, 0.4277], ["C", 0.5, 0.8333, 0.4277], ["C", 0.5, 0.3333, 0.4277], ["C", 0.6667, 0.6667, 0.4277], ["C", 0.8333, 0.0, 0.4277], ["C", 0.6667, 0.1667, 0.4277], ["C", 0.8333, 0.5, 0.4277], ["C", 0.0, 0.8333, 0.4277], ["C", 0.0, 0.3333, 0.4277], ["Si", 0.1667, 0.6667, 0.3905], ["Si", 0.3333, 0.0, 0.3905], ["Si", 0.1667, 0.1667, 0.3905], ["Si", 0.3333, 0.5, 0.3905], ["Si", 0.5, 0.8333, 0.3905], ["Si", 0.5, 0.3333, 0.3905], ["Si", 0.6667, 0.6667, 0.3905], ["Si", 0.8333, 0.0, 0.3905], ["Si", 0.6667, 0.1667, 0.3905], ["Si", 0.8333, 0.5, 0.3905], ["Si", 0.0, 0.8333, 0.3905], ["Si", 0.0, 0.3333, 0.3905], ["C", 1.0, 0.5, 0.3783], ["C", 0.1667, 0.8333, 0.3783], ["C", 0.0, 0.0, 0.3783], ["C", 0.1667, 0.3333, 0.3783], ["C", 0.3333, 0.6667, 0.3783], ["C", 0.3333, 0.1667, 0.3783], ["C", 0.5, 0.5, 0.3783], ["C", 0.6667, 0.8333, 0.3783], ["C", 0.5, 1.0, 0.3783], ["C", 0.6667, 0.3333, 0.3783], ["C", 0.8333, 0.6667, 0.3783], ["C", 0.8333, 0.1667, 0.3783], ["Si", 1.0, 0.5, 0.341], ["Si", 0.1667, 0.8333, 0.341], ["Si", 0.0, 0.0, 0.341], ["Si", 0.1667, 0.3333, 0.341], ["Si", 0.3333, 0.6667, 0.341], ["Si", 0.3333, 0.1667, 0.341], ["Si", 0.5, 0.5, 0.341], ["Si", 0.6667, 0.8333, 0.341], ["Si", 0.5, 1.0, 0.341], ["Si", 0.6667, 0.3333, 0.341], ["Si", 0.8333, 0.6667, 0.341], ["Si", 0.8333, 0.1667, 0.341], ["C", 0.1667, 0.6667, 0.3286], ["C", 0.3333, 0.0, 0.3286], ["C", 0.1667, 0.1667, 0.3286], ["C", 0.3333, 0.5, 0.3286], ["C", 0.5, 0.8333, 0.3286], ["C", 0.5, 0.3333, 0.3286], ["C", 0.6667, 0.6667, 0.3286], ["C", 0.8333, 0.0, 0.3286], ["C", 0.6667, 0.1667, 0.3286], ["C", 0.8333, 0.5, 0.3286], ["C", 0.0, 0.8333, 0.3286], ["C", 0.0, 0.3333, 0.3286], ["H", 0.1667, 0.6667, 0.3076], ["H", 0.3333, 0.0, 0.3076], ["H", 0.1667, 0.1667, 0.3076], ["H", 0.3333, 0.5, 0.3076], ["H", 0.5, 0.8333, 0.3076], ["H", 0.5, 0.3333, 0.3076], ["H", 0.6667, 0.6667, 0.3076], ["H", 0.8333, 0.0, 0.3076], ["H", 0.6667, 0.1667, 0.3076], ["H", 0.8333, 0.5, 0.3076], ["H", 0.0, 0.8333, 0.3076], ["H", 0.0, 0.3333, 0.3076], ["Si", 0.9953, 0.4948, 0.9974], ["Si", 0.1737, 0.8363, 0.9986], ["Si", 0.0001, 0.001, 0.0097], ["Si", 0.1646, 0.3365, 0.9992], ["Si", 0.3373, 0.6718, 0.9969], ["Si", 0.3258, 0.1664, 0.9983], ["Si", 0.5024, 0.501, 0.0001], ["Si", 0.6677, 0.8322, 0.0004], ["Si", 0.5117, 0.0288, 0.9997], ["Si", 0.6453, 0.3008, 0.0008], ["Si", 0.8259, 0.6589, 0.9962], ["Si", 0.8353, 0.1656, 0.0004], ["C", 0.1651, 0.6651, 0.0104], ["C", 0.3331, 0.0036, 0.012], ["C", 0.1652, 0.1701, 0.0133], ["C", 0.3351, 0.5029, 0.0112], ["C", 0.5028, 0.8425, 0.0099], ["C", 0.4939, 0.3299, 0.0119], ["C", 0.6673, 0.6663, 0.0127], ["C", 0.832, 0.998, 0.0135], ["C", 0.6764, 0.1649, 0.0163], ["C", 0.8244, 0.4904, 0.0093], ["C", 0.9997, 0.8304, 0.0107], ["C", 0.9997, 0.3344, 0.0122], ["Si", 0.1667, 0.6659, 0.0482], ["Si", 0.3339, 0.0004, 0.049], ["Si", 0.1678, 0.1685, 0.0504], ["Si", 0.3335, 0.5013, 0.0486], ["Si", 0.4999, 0.8355, 0.0483], ["Si", 0.499, 0.3328, 0.0491], ["Si", 0.6664, 0.6657, 0.0493], ["Si", 0.8319, 0.9999, 0.0507], ["Si", 0.6687, 0.1667, 0.0513], ["Si", 0.8303, 0.4969, 0.048], ["Si", 0.9995, 0.8313, 0.0497], ["Si", 0.9997, 0.3343, 0.049], ["C", 0.1667, 0.5, 0.0618], ["C", 0.3333, 0.8333, 0.0618], ["C", 0.1667, 1.0, 0.0618], ["C", 0.3333, 0.3333, 0.0618], ["C", 0.5, 0.6667, 0.0618], ["C", 0.5, 0.1667, 0.0618], ["C", 0.6667, 0.5, 0.0618], ["C", 0.8333, 0.8333, 0.0618], ["C", 0.6667, 1.0, 0.0618], ["C", 0.8333, 0.3333, 0.0618], ["C", 0.0, 0.6667, 0.0618], ["C", 0.0, 0.1667, 0.0618], ["Si", 0.1667, 0.5, 0.0991], ["Si", 0.3333, 0.8333, 0.0991], ["Si", 0.1667, 1.0, 0.0991], ["Si", 0.3333, 0.3333, 0.0991], ["Si", 0.5, 0.6667, 0.0991], ["Si", 0.5, 0.1667, 0.0991], ["Si", 0.6667, 0.5, 0.0991], ["Si", 0.8333, 0.8333, 0.0991], ["Si", 0.6667, 1.0, 0.0991], ["Si", 0.8333, 0.3333, 0.0991], ["Si", 0.0, 0.6667, 0.0991], ["Si", 0.0, 0.1667, 0.0991], ["C", 0.1667, 0.6667, 0.1115], ["C", 0.3333, 0.0, 0.1115], ["C", 0.1667, 0.1667, 0.1115], ["C", 0.3333, 0.5, 0.1115], ["C", 0.5, 0.8333, 0.1115], ["C", 0.5, 0.3333, 0.1115], ["C", 0.6667, 0.6667, 0.1115], ["C", 0.8333, 0.0, 0.1115], ["C", 0.6667, 0.1667, 0.1115], ["C", 0.8333, 0.5, 0.1115], ["C", 0.0, 0.8333, 0.1115], ["C", 0.0, 0.3333, 0.1115], ["Si", 0.1667, 0.6667, 0.1486], ["Si", 0.3333, 0.0, 0.1486], ["Si", 0.1667, 0.1667, 0.1486], ["Si", 0.3333, 0.5, 0.1486], ["Si", 0.5, 0.8333, 0.1486], ["Si", 0.5, 0.3333, 0.1486], ["Si", 0.6667, 0.6667, 0.1486], ["Si", 0.8333, 0.0, 0.1486], ["Si", 0.6667, 0.1667, 0.1486], ["Si", 0.8333, 0.5, 0.1486], ["Si", 0.0, 0.8333, 0.1486], ["Si", 0.0, 0.3333, 0.1486], ["C", 1.0, 0.5, 0.1609], ["C", 0.1667, 0.8333, 0.1609], ["C", 0.0, 0.0, 0.1609], ["C", 0.1667, 0.3333, 0.1609], ["C", 0.3333, 0.6667, 0.1609], ["C", 0.3333, 0.1667, 0.1609], ["C", 0.5, 0.5, 0.1609], ["C", 0.6667, 0.8333, 0.1609], ["C", 0.5, 1.0, 0.1609], ["C", 0.6667, 0.3333, 0.1609], ["C", 0.8333, 0.6667, 0.1609], ["C", 0.8333, 0.1667, 0.1609], ["Si", 1.0, 0.5, 0.1982], ["Si", 0.1667, 0.8333, 0.1982], ["Si", 0.0, 0.0, 0.1982], ["Si", 0.1667, 0.3333, 0.1982], ["Si", 0.3333, 0.6667, 0.1982], ["Si", 0.3333, 0.1667, 0.1982], ["Si", 0.5, 0.5, 0.1982], ["Si", 0.6667, 0.8333, 0.1982], ["Si", 0.5, 1.0, 0.1982], ["Si", 0.6667, 0.3333, 0.1982], ["Si", 0.8333, 0.6667, 0.1982], ["Si", 0.8333, 0.1667, 0.1982], ["C", 0.1667, 0.6667, 0.2106], ["C", 0.3333, 0.0, 0.2106], ["C", 0.1667, 0.1667, 0.2106], ["C", 0.3333, 0.5, 0.2106], ["C", 0.5, 0.8333, 0.2106], ["C", 0.5, 0.3333, 0.2106], ["C", 0.6667, 0.6667, 0.2106], ["C", 0.8333, 0.0, 0.2106], ["C", 0.6667, 0.1667, 0.2106], ["C", 0.8333, 0.5, 0.2106], ["C", 0.0, 0.8333, 0.2106], ["C", 0.0, 0.3333, 0.2106], ["H", 0.1667, 0.6667, 0.2316], ["H", 0.3333, 0.0, 0.2316], ["H", 0.1667, 0.1667, 0.2316], ["H", 0.3333, 0.5, 0.2316], ["H", 0.5, 0.8333, 0.2316], ["H", 0.5, 0.3333, 0.2316], ["H", 0.6667, 0.6667, 0.2316], ["H", 0.8333, 0.0, 0.2316], ["H", 0.6667, 0.1667, 0.2316], ["H", 0.8333, 0.5, 0.2316], ["H", 0.0, 0.8333, 0.2316], ["H", 0.0, 0.3333, 0.2316], ["O", 0.6316, 0.8177, 0.5716], ["Sr", 0.5912, 0.1423, 0.7149], ["O", 0.4842, 0.0069, 0.5696], ["Sr", 0.039, 0.4636, 0.6829], ["O", 0.9489, 0.6026, 0.7069], ["Sr", 0.5363, 0.7755, 0.7068], ["O", 0.6004, 0.2719, 0.7537], ["Sr", 0.7565, 0.0771, 0.6607], ["N", 0.5615, 0.1672, 0.9733], ["O", 0.9687, 0.0659, 0.9129], ["O", 0.8342, 0.2402, 0.6978], ["O", 0.9551, 0.096, 0.6332], ["Sr", 0.8593, 0.4697, 0.7514], ["O", 0.6134, 0.9623, 0.7993], ["O", 0.341, 0.1426, 0.573], ["N", 0.3814, 0.6345, 0.7481], ["Sr", 0.1684, 0.328, 0.8723], ["Sr", 0.6456, 0.7975, 0.77], ["O", 0.7864, 0.4334, 0.8057], ["O", 0.5037, 0.4999, 0.6318], ["O", 0.109, 0.5517, 0.6378], ["Sr", 0.4331, 0.7005, 0.8878], ["N", 0.8218, 0.6647, 0.9627], ["O", 0.6884, 0.2329, 0.6333], ["O", 0.29, 0.5659, 0.6925], ["Sr", 0.3807, 0.7737, 0.8138], ["O", 0.0871, 0.0296, 0.8646], ["O", 0.5223, 0.152, 0.8432], ["Al", 0.113, 0.0552, 0.8991], ["O", 0.2052, 0.9932, 0.623], ["O", 0.8172, 0.8782, 0.8101], ["N", 0.1204, 0.9733, 0.7087], ["O", 0.5173, 0.4867, 0.5709], ["Sr", 0.1744, 0.7761, 0.7283], ["Al", 0.2699, 0.1558, 0.7099], ["Sr", 0.6684, 0.4544, 0.6022], ["N", 0.6219, 0.6977, 0.9165], ["O", 0.9842, 0.483, 0.965], ["Sr", 0.0447, 0.6947, 0.6082], ["N", 0.1205, 0.6644, 0.7789], ["Al", 0.7501, 0.996, 0.8228], ["Sr", 0.6381, 0.0095, 0.602], ["O", 0.6151, 0.8033, 0.6334], ["Sr", 0.0278, 0.9336, 0.6569], ["O", 0.3852, 0.8995, 0.615], ["Sr", 0.7425, 0.4001, 0.9454], ["Sr", 0.001, 0.9206, 0.9521], ["O", 0.4537, 0.9348, 0.9], ["Sr", 0.361, 0.7363, 0.6503], ["Sr", 0.3236, 0.024, 0.8716], ["Sr", 0.1673, 0.6666, 0.9369], ["Sr", 0.4017, 0.4237, 0.6759], ["O", 0.346, 0.6818, 0.9651], ["Sr", 0.5776, 0.4054, 0.8395], ["Sr", 0.9842, 0.2849, 0.9345], ["O", 0.1837, 0.8383, 0.571], ["O", 0.7605, 0.6563, 0.8466], ["Al", 0.6546, 0.6694, 0.647], ["O", 0.2032, 0.4383, 0.7928], ["N", 0.2697, 0.315, 0.7219], ["N", 0.6406, 0.6389, 0.6832], ["O", 0.2894, 0.1652, 0.9673], ["Al", 0.2043, 0.5562, 0.7674], ["O", 0.8249, 0.1446, 0.969], ["O", 0.8208, 0.166, 0.5723], ["O", 0.495, 0.9456, 0.6802], ["O", 0.6427, 0.8602, 0.8489], ["O", 0.7584, 0.6384, 0.758], ["Sr", 0.6193, 0.1865, 0.7982], ["O", 0.7596, 0.2438, 0.9134], ["Sr", 0.9752, 0.1688, 0.7278], ["Sr", 0.851, 0.7712, 0.7175], ["O", 0.8339, 0.6668, 0.5727], ["Sr", 0.8948, 0.6856, 0.7997], ["Al", 0.6697, 0.73, 0.83], ["O", 0.5234, 0.5124, 0.9678], ["Sr", 0.5021, 0.4393, 0.7595], ["N", 0.189, 0.3817, 0.576], ["Al", 0.2674, 0.4851, 0.7248], ["Sr", 0.8294, 0.808, 0.8857], ["Sr", 0.8288, 0.8538, 0.6004], ["Al", 0.3312, 0.4762, 0.8189], ["O", 0.1135, 0.9005, 0.9115], ["N", 0.5194, 0.6036, 0.8096], ["O", 0.7585, 0.9377, 0.73], ["Sr", 0.0053, 0.4357, 0.82], ["O", 0.6862, 0.8319, 0.9685], ["Sr", 0.3637, 0.0534, 0.9374], ["N", 0.827, 0.6782, 0.6349], ["Sr", 0.0729, 0.104, 0.822], ["Sr", 0.7645, 0.4941, 0.6713], ["Sr", 0.4339, 0.0898, 0.6499], ["Al", 0.3267, 0.9767, 0.5893], ["Sr", 0.6862, 0.1186, 0.8733], ["O", 0.092, 0.4422, 0.7389], ["O", 0.977, 0.5028, 0.5733], ["Sr", 0.9801, 0.3397, 0.6056], ["O", 0.0078, 0.0064, 0.5716], ["N", 0.8877, 0.1751, 0.8332], ["Sr", 0.6477, 0.9797, 0.9377], ["O", 0.181, 0.8514, 0.9667], ["O", 0.3078, 0.315, 0.8328], ["O", 0.2922, 0.202, 0.9026], ["O", 0.2069, 0.4885, 0.9078], ["Al", 0.6613, 0.6741, 0.9505], ["Sr", 0.1735, 0.1768, 0.6013], ["Sr", 0.4155, 0.5945, 0.5955], ["O", 0.158, 0.3306, 0.9678], ["O", 0.4298, 0.2132, 0.6905], ["O", 0.2663, 0.5575, 0.843], ["Sr", 0.3402, 0.4016, 0.9362]]}, "definitions": "The barrier for holes is the channel's valence edge less the insulator's, and that for electrons is the insulator's conduction edge less the channel's. By our own rule, the glass's valence edge passes over one filled level for every 20 anions, which in oxides usually puts it 0.2 to 0.7 eV under the highest, and with nitrogen can put it further. Its conduction edge passes over up to as many empty levels that are spread over fewer than ten atoms.", "run_times": ["r²SCAN and HSE06 on the channel's crystal (8 atoms): 8 s on 16 vCPUs (Intel Xeon).", "melt, quench and vibrations of the glass with PET-MAD, 6 runs (110 atoms): 1,805 to 2,743 s each on 4 vCPUs (AMD EPYC).", "r²SCAN relaxation of the glass in the DFT code, 5 runs (110 atoms): 132 to 558 s each on 16 vCPUs (AMD EPYC, Intel Xeon).", "levels of the glass in the DFT code, once with HSE06 and twice with dielectric-dependent PBE0, 5 runs (110 atoms): 309 to 393 s each on 16 vCPUs (AMD EPYC).", "r²SCAN relaxation of the glass in the DFT code, with no result: 374 s on 16 vCPUs (Intel Xeon).", "melt and quench of the insulator on the channel with PET-MAD, 10 runs (279 atoms): 952 to 2,575 s each on 16 vCPUs (AMD EPYC).", "r²SCAN relaxation of the stack in the DFT code, 10 runs (375 atoms): 271 to 1,254 s each on 16 vCPUs (AMD EPYC, Intel Xeon)."]}